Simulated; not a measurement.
{"formula": "NbCo2Cu", "space_group": "P4/mmm", "property": "magnetic ordering temperature, exchange couplings and magnons", "method": {"name": "r²SCAN linear response, with a classical Monte Carlo", "program": "The DFT code and UppASD 6.0.2"}, "notes": ["The spins are turned slightly, with all the electrons free to relax, and the energy is mapped on E = −Σ J e·e over pairs of unit vectors, so a positive J favours parallel spins.", "The Curie–Weiss temperature is much rougher than an ordering temperature, and can have the wrong sign where couplings compete.", "A coupling's neighbours are the number of such pairs that an atom of its first site has, on average.", "The remaining notes are on the crystal's structure and ground state.", "r²SCAN puts the magnetic metals Cr, Fe and Co too low in energy beside many of their compounds, so one that has been made can seem unstable, most of all where that element is among its competing phases.", "r²SCAN can give a metal moments that are too large, or that the real one lacks, and can choose the wrong order."], "caution": "Some of these results are doubtful; see the notes after them.", "values": {"neel_temperature_K": 276, "mean_field_temperature_K": 348, "curie_weiss_temperature_K": -869, "model_keeps_the_order": true, "magnon_bandwidth_meV": 336, "fastest_magnon_speed_km_per_s": 150, "slowest_magnon_speed_km_per_s": 100, "mean_spins_by_hirshfeld_partitioning_μB": {"Co": 0.84}, "chief_couplings": [{"pair": "Co–Co", "distance_Å": 2.71, "neighbours": 4, "spins": "parallel", "J_meV": -0.23}, {"pair": "Co–Co", "distance_Å": 3.34, "neighbours": 2, "spins": "opposed", "J_meV": -14.0}, {"pair": "Co–Co", "distance_Å": 3.83, "neighbours": 2, "spins": "parallel", "J_meV": -13.8}, {"pair": "Co–Co", "distance_Å": 3.83, "neighbours": 2, "spins": "parallel", "J_meV": -5.5}, {"pair": "Co–Co", "distance_Å": 4.3, "neighbours": 8, "spins": "opposed", "J_meV": -10.0}, {"pair": "Co–Co", "distance_Å": 5.08, "neighbours": 4, "spins": "opposed", "J_meV": -4.8}, {"pair": "Co–Co", "distance_Å": 5.08, "neighbours": 4, "spins": "opposed", "J_meV": -2.0}, {"pair": "Co–Co", "distance_Å": 5.41, "neighbours": 4, "spins": "parallel", "J_meV": -2.5}, {"pair": "Co–Co", "distance_Å": 6.69, "neighbours": 2, "spins": "parallel", "J_meV": -3.4}, {"pair": "Co–Co", "distance_Å": 6.91, "neighbours": 16, "spins": "opposed", "J_meV": -0.7}]}, "structure": {"cell": {"a": 3.828, "c": 3.344}, "sites": [["Nb", "1a", 0, 0, 0], ["Co", "2e", 0, 0.5, 0.5], ["Cu", "1c", 0.5, 0.5, 0]], "relaxed_in": "r²SCAN", "starting_structure": "a calculated one from the Alexandria database"}, "ground_state": {"method": "r²SCAN", "program": "dft", "energy_above_hull_meV_per_atom": 112, "magnetic_order": "antiferromagnetic"}, "notes_on_the_results": {"notes": ["The state that began with all its spins parallel has lost its moments, and lies 14 meV per spin above this order in r²SCAN, which is far less than parallel spins do in the model. So its spins don't follow the model, and none of these values can be relied on.", "In this calculation it is a metal. The spins of Co are given the atoms' own moments, by Hirshfeld's partitioning, since the DFT code's figure for the moment that turns with each is much smaller, or of the other sign. The magnons depend on that choice, and are rough.", "All of one atom's couplings add up to: Co +89.9 meV. In such a sum each counts as positive where it favours this order. The model fades them out between 12 and 24 Å, and each sum is of the faded ones, though the chief couplings are given whole. In the model, parallel spins lie 157 meV per spin above this order, with the structure held.", "In the model this order is stable against every small turn, so no spiral, canting or other order lies lower.", "Moments this small change their size as they turn, which the model leaves out, so the temperatures may be wrong by a factor of two or more. Couplings that oppose this order cancel 45% of those that favour it. The Monte Carlo's figure is sensitive to errors in that share.", "The magnons are from linear spin-wave theory without anisotropy. The higher magnons would be broadened by the electrons' spin flips. The model holds these small moments at a fixed size, so its magnons may be far off.", "The response is on a k-mesh of 1,000 points, with a smearing of 0.1 eV.", "A metal's distant couplings converge slowly. In our test on 142 metals of up to 16 atoms, by the force theorem, a k-mesh 1.5 times as fine, with the couplings faded out by 36 Å, changed the mean-field temperature by a median 1%. It changed those stiffnesses and magnon speeds that we would give as values by a median 3%, and one in ten by over 14%, and it reversed the order's stability against small turns in 9 of the metals."]}, "run_times": {"this_property": ["r²SCAN single point (8 atoms, 150 k-points, spin-polarised, light settings): 11 s on 4 vCPUs (Intel Xeon).", "r²SCAN single point with exchange couplings (8 atoms, 1,000 k-points, spin-polarised): 14 min on 8 vCPUs (Intel Xeon).", "UppASD, classical Heisenberg Monte Carlo temperature scan with the model's ground state and spin waves (4 spins and 4,668 couplings per cell, supercells of some thousands of spins): 7.9 min on 4 vCPUs (AMD EPYC).", "Together these used 2.4 vCPU-hours."]}}